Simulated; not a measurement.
{"formula": "Al2WO6", "space_group": "P-31m", "property": "Bader charges", "method": {"name": "r²SCAN, with Bader's analysis of the density", "program": "our DFT code", "known_error": "In our tests on over 100 crystals, our DFT code's and VASP's mean charges of an element differed by 0.01 e in the median, and by about 0.3 e at most, in perchlorates, where our DFT code's match a calculation with all the electrons."}, "notes": ["A Bader charge is not an oxidation state: in a salt it's usually smaller, and in an alloy it also counts how the atoms share the space.", "Our own script averages the atoms' charges, and gives any maximum of the density on a bond between two like atoms of a non-metal or metalloid to those atoms.", "The values leave out spin–orbit coupling.", "The remaining notes are on the crystal's structure and ground state.", "The gap in r²SCAN is typically 20 to 30% too narrow, by our tests."], "structure": {"cell": {"a": 4.755, "c": 4.274}, "sites": [["Al", "2c", "1/3", "2/3", 0], ["W", "1b", 0, 0, 0.5], ["O", "6k", 0.331, 0, 0.2405]], "relaxed_in": "r²SCAN", "starting_structure": "a calculated one, made by putting other elements into a structure from the Materials Project or the Crystallography Open Database and relaxing it with the learned potential PET-OMat"}, "values": {"mean_charges_e": {"Al": 2.59, "W": 3.23, "O": -1.4}, "mean_basin_volumes_Å3": {"Al": 3.1, "W": 8.5, "O": 11.5}}, "ground_state": {"method": "r²SCAN", "program": "our DFT code", "energy_above_hull_meV_per_atom": 35, "magnetic_order": "none"}, "notes_on_the_results": {"notes": ["The remaining notes are on the crystal's structure and ground state.", "Another structure of this formula, one from Alexandria in space group P4_2/mnm, lies 22 meV per atom below the crystal."]}, "run_times": {"this_property": ["Our DFT code, r²SCAN single point with Bader charges (9 atoms, 576 k-points): 9 s on 4 vCPUs (AMD EPYC)."]}}